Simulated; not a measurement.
{"formula": "LaAg2Al4", "space_group": "Cmmm", "property": "optical response and colour of a metal", "method": {"name": "r²SCAN", "program": "dft", "known_error": "In our tests on 21 metals, its reflectance near 633 nm missed the measured one by 4 percentage points in the median, but by 19 to 28 in copper, TiN and AuAl₂, and in an earlier test by 38 in VN."}, "notes": ["The spectrum is that of independent particles, without local fields or spin–orbit coupling. The free electrons' damping isn't calculated, but taken as 0.1 eV. The transitions between bands are smeared by 0.1 eV, and their lifetimes, which would smooth peaks and dips, are left out.", "A reflectance is a flat surface's at normal incidence, and the colour is that of its mirror reflection in daylight. They and ε are means over polarisations. The film is free-standing and has that mean ε, and the sunlight is AM1.5G. The sphere is far smaller than the wavelength, and a value for a range is a mean over photon energy.", "r²SCAN puts the filled d bands of Ag too high, so any transitions from them begin too low, in a true metal by some tenths of an eV. r²SCAN misplaces the f levels of La, so the transitions from or to them are unreliable.", "The lowest plasmon is taken as the first energy at which ε₁ rises through zero with an ε₂ under 2, or under 5 if that zero is sharp. The strongest peak of energy loss can lie far higher. Over 8 eV ε₁ often grazes zero, so the plasmon can be many eV wide, and another zero could have counted. Its energy hasn't been tested against measurement."], "values": {"unscreened_plasma_energy_of_free_electrons_eV": 5.45, "least_unscreened_plasma_energy_over_polarisations_eV": 3.33, "polarisation_of_plasmon_and_onset": "along a", "lowest_plasmon_eV": 12.63, "interband_onset_eV": null, "reflectance_percent": {"450 nm": 66, "550 nm": 63, "633 nm": 67, "650 nm": 68}, "permittivity_at_633_nm": {"ε1": -10, "ε2": 21}, "interband_ε2": {"0.5 eV": 87, "0.75 eV": 58, "1 eV": 39, "1.25 eV": 31, "1.5 eV": 29, "2 eV": 20, "3 eV": 14, "5 eV": 4.8}, "plasmonic_quality_−ε1/ε2_at_633_nm": 0.49, "colour_CIELAB": {"L*": 84, "a*": 2, "b*": -1, "C*": 3}, "sunlight_absorbed_by_an_opaque_piece_percent": 29, "daylight_through_a_10_nm_film_percent": 21, "width_of_hyperbolic_range_eV": 0.0, "absorption_of_a_small_sphere_in_water_um2_per_um3": {"400 to 700 nm": 13, "700 to 1350 nm": 3.1}, "mean_interband_ε2_from_800_to_2500_nm": 46}, "structure": {"cell": {"a": 4.463, "b": 14.043, "c": 4.474}, "sites": [["La", "2a", 0, 0, 0], ["Ag", "4j", 0, 0.4039, 0.5], ["Al", "4i", 0, 0.3089, 0], ["Al", "4j", 0, 0.1879, 0.5]], "relaxed_in": "r²SCAN", "starting_structure": "a calculated one from the Alexandria database"}, "ground_state": {"method": "r²SCAN", "program": "dft", "energy_above_hull_meV_per_atom": 112, "magnetic_order": "none"}, "notes_on_the_results": {"notes": ["The free electrons' plasma energy is 5.45 eV (6.5 along a, 3.3 along b and 6.0 along c). The plasmon is given for light polarised along a, where the crystal conducts best. With the transitions between bands, the lowest plasmon lies at 12.63 eV, where that polarisation's ε₁ rises through zero and ε₂, with the free electrons' part, is 0.56.", "For light polarised along a, the ε₂ of the transitions between bands is already over 1 at 0.3 eV, the lowest energy that is looked at, so no onset is given. A clear window, in which it stays under 1 just above the plasmon, is looked for only where the plasmon lies under 5 eV.", "At 633 nm, by axis, ε is −14 + 16i along a, −2.4 + 26i along b and −14 + 20i along c. Depending on the polarisation, it reflects 71% along a, 60% along b and 70% along c, a contrast of 11 points.", "The absorption of a small sphere of it in water has no strong, clear peak between 0.5 and 5 eV, but rises to 95 μm² per μm³ by 5 eV. The sphere's plasmon needs ε₁ near −3.5 and a small ε₂.", "From 0.57 eV to 1.54 eV, ε₁ is negative for one polarisation and positive for another, and that is the widest of several such stretches. But to count as hyperbolic it has to be larger in size than ε₂ in both, and no such range is 0.05 eV wide. Within that stretch it comes nearest at 1.20 eV, where ε is −43 + 25i along a, 19 + 36i along b and −36 + 36i along c."]}, "run_times": {"this_property": ["r²SCAN single point with independent-particle optics (7 atoms, 400 k-points, 100-point k-mesh for the optics, 84 bands, k·p interpolation between the k-points): 38 s on 4 vCPUs (AMD EPYC)."]}}